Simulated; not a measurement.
{"material": "amorphous Sb₃₀Te₃₈Se₃₂", "family": "selector and phase-change alloys", "design": {"base": "Te", "second": "Sb", "second_percent": 30, "third": "Se", "third_percent": 32, "fourth": null, "fourth_percent": 0}, "nominal_atomic_percent": {"Sb": 30.0, "Se": 32.0, "Te": 38.0}, "method": "One cell of this glass, which learned potentials quenched from the melt and DFT then relaxed. One cell's values scatter about the glass's. The melts were cooled under a load, which was chosen to bring six trial glasses near their measured densities. So fast a quench leaves more disorder than a real glass has, and the composition may really crystallise or unmix. VASP then calculated the cells in r²SCAN+rVV10 at one k-point, without spin. A cell counts as relaxed if no force is over 0.15 eV/Å. A learned potential proposes how the ions follow a strain or a field, and directions in which it slides are pinned. That can leave one cell's modulus a fifth too high. The moduli are Voigt's averages, an upper bound. Neighbours are counted within 0.4 Å of the sum of their covalent radii but not across four-membered rings, and their means are over the atoms. The mean bond length averages each kind of bond's median. The formation energy is from the elements' crystals and molecules, whose runs had their own cutoff and k-meshes, with no correction. The electrons' responses are plain r²SCAN's. The spectrum is of independent electrons on a finer mesh, with the empty bands raised by HSE06's shift. Tauc's line is fitted where α is 100,000 to 400,000 per cm. The index is at 1550 nm, from that spectrum alone. The index leaves out the defects' absorption, below the Tauc gap or under 0.25 eV in r²SCAN. A nearly gapless cell's index can be a fifth from the others'.", "check_against_measurements": {"summary": "Against measurements on chalcogenide films and glasses, this method's mean error, and its root-mean-square error in a change, were: density 3% low and 4% (32 cases, and 1 with no value); Young's modulus 14% low and 20% (32 cases); index 7% high and 11% (18 cases); dielectric constant κ 4% high and 24% (8 cases, and 2 with no value); Tauc gap 22% low and 29% (27 cases). Over amorphous materials of all sorts, they were 1% high and 2% for 50 bond lengths, and 1% high and 13% for 53 coordination numbers. Between like materials the Tauc gap did no better than predicting no change. There were too few cases to judge dielectric constant κ. No formation energy or thermal conductivity was compared.", "properties": {"density": {"bar": "met", "least_change_taken_as_resolved": "10%"}, "Young's modulus": {"bar": "missed, with an error in a change of 20%, against a bar of 13% and 44% for predicting no change", "least_change_taken_as_resolved": "22%"}, "refractive index": {"bar": "missed, with an error in a change of 11%, against a bar of 3.5% and 22% for predicting no change", "least_change_taken_as_resolved": "13%"}, "mean bond length": {"bar": "missed, with an error in a change of 2.7% among films, against a bar of 2% and 22% for predicting no change", "least_change_taken_as_resolved": "4%"}, "mean coordination number": {"bar": "missed, with an error in a change of 13% (15% among films), against a bar of 10% and 69% for predicting no change", "least_change_taken_as_resolved": "17%"}}, "failed": {"Tauc gap, between like materials": "an error in a change of 29%, against a bar of 9% and 24% for predicting no change"}}, "doubts": ["Its gap in r²SCAN is under 0.25 eV on the spectrum's finer mesh, and defect levels often inflate such a cell's ε∞, which here is 15.0."], "atoms_in_the_cell": {"Sb": 30, "Se": 32, "Te": 38}, "density_g_per_cm3": 5.545, "mean_coordination": 2.48, "mean_bond_length_angstrom": 2.742, "formation_energy_ev_per_atom": -0.071, "static_dielectric_constant": 38.921, "refractive_index": 4.152, "tauc_gap_ev": 0.904, "electronic_dielectric_constant": 15.018, "hse06_gap_between_levels_at_gamma_ev": 0.836, "failures": ["It gave no elastic constants. The learned potential, which proposes the ions' moves, kept sliding into other minima."], "structure_from_the_learned_potential": {"cubic_cell_side_angstrom": 14.773, "positions_angstrom": {"Sb": [[13.934, 8.112, 0.404], [11.377, 11.701, 8.697], [8.256, 11.172, 0.711], [4.669, 1.926, 12.535], [1.702, 12.1, 6.28], [10.887, 11.737, 12.912], [9.743, 14.749, 1.559], [10.92, 7.633, 12.937], [0.862, 0.56, 2.137], [1.552, 5.424, 8.887], [11.514, 0.725, 7.188], [13.808, 8.515, 6.682], [1.4, 7.507, 12.307], [12.835, 2.288, 3.541], [6.147, 8.779, 2.937], [10.529, 4.108, 8.617], [5.823, 12.964, 12.132], [3.562, 12.528, 2.873], [4.248, 6.337, 4.981], [4.119, 2.62, 1.345], [11.371, 3.2, 14.508], [3.47, 13.614, 9.404], [4.894, 5.947, 11.079], [8.571, 4.601, 11.947], [2.859, 9.151, 8.891], [5.628, 11.146, 6.334], [3.79, 10.019, 0.06], [14.49, 11.319, 11.759], [11.715, 0.371, 11.081], [9.319, 9.041, 5.001]], "Se": [[9.168, 2.036, 12.861], [4.026, 13.39, 6.426], [12.243, 10.075, 11.279], [13.348, 6.459, 13.195], [8.736, 8.586, 2.452], [9.337, 5.856, 14.119], [1.404, 12.145, 8.875], [13.113, 4.087, 5.446], [3.769, 6.691, 8.263], [2.469, 9.587, 6.262], [13.008, 14.228, 9.006], [1.1, 12.803, 1.813], [11.489, 8.889, 0.372], [5.335, 6.175, 2.63], [5.56, 0.923, 14.753], [5.296, 11.701, 9.814], [13.48, 13.494, 12.714], [11.141, 4.88, 11.035], [8.584, 13.528, 14.204], [6.092, 8.849, 0.24], [3.9, 8.334, 11.951], [6.332, 0.525, 11.039], [10.812, 12.138, 1.544], [13.34, 11.029, 6.703], [8.816, 10.025, 13.187], [0.528, 8.274, 9.534], [12.029, 0.747, 0.517], [9.79, 1.684, 9.351], [4.799, 12.422, 0.598], [1.978, 5.059, 11.424], [3.295, 0.836, 3.084], [0.41, 10.142, 14.001]], "Te": [[13.314, 3.199, 8.049], [7.528, 12.384, 8.099], [10.324, 6.294, 5.422], [4.12, 3.582, 5.6], [5.764, 4.454, 13.452], [9.586, 9.407, 8.357], [9.631, 5.376, 2.871], [1.044, 1.085, 6.563], [13.68, 2.859, 10.961], [6.351, 3.257, 3.075], [7.617, 5.514, 8.347], [14.158, 10.293, 3.102], [9.931, 12.993, 6.532], [1.218, 3.772, 5.302], [6.773, 11.849, 3.906], [12.195, 4.905, 2.023], [6.01, 3.513, 9.351], [8.361, 3.578, 6.035], [10.232, 1.588, 4.186], [1.482, 6.627, 4.278], [1.433, 1.274, 14.219], [9.579, 13.043, 10.759], [6.805, 8.244, 5.998], [2.716, 6.672, 0.028], [6.675, 0.53, 3.863], [2.941, 9.675, 2.772], [6.992, 1.225, 6.551], [12.772, 8.001, 4.025], [11.688, 7.569, 8.348], [2.919, 2.718, 8.795], [13.684, 14.665, 5.236], [14.694, 3.573, 14.253], [11.858, 11.67, 3.875], [1.24, 1.374, 10.646], [8.618, 2.621, 0.575], [7.389, 7.335, 10.702], [1.143, 5.132, 1.738], [3.024, 13.245, 12.295]]}}, "structure_relaxed_by_dft": {"cubic_cell_side_angstrom": 14.892, "positions_angstrom": {"Sb": [[14.003, 8.173, 0.39], [11.796, 11.604, 8.899], [8.357, 11.282, 0.74], [4.381, 1.708, 12.574], [1.744, 12.103, 6.272], [11.087, 11.512, 13.104], [9.707, 14.798, 1.521], [10.923, 7.598, 13.077], [0.361, 0.346, 2.035], [1.657, 5.51, 9.023], [11.825, 0.65, 7.548], [13.958, 8.367, 6.636], [1.422, 7.519, 12.492], [12.934, 2.76, 3.551], [6.184, 9.033, 2.883], [10.513, 3.973, 8.837], [5.748, 13.047, 12.068], [2.889, 12.354, 3.016], [4.413, 6.552, 5.045], [3.571, 2.454, 1.229], [11.131, 3.213, 14.623], [3.509, 13.801, 9.191], [4.815, 5.968, 11.16], [8.387, 4.669, 12.13], [2.974, 9.208, 8.869], [6.179, 11.58, 6.022], [3.998, 10.497, 14.879], [14.644, 11.268, 11.8], [12.025, 0.126, 11.423], [9.624, 9.233, 5.054]], "Se": [[8.83, 2.112, 13.089], [3.848, 13.701, 6.49], [12.4, 9.887, 11.489], [13.336, 6.457, 13.388], [8.81, 8.843, 2.545], [9.304, 5.886, 14.319], [1.468, 12.208, 8.873], [13.486, 4.422, 5.487], [3.849, 6.743, 8.288], [2.818, 9.688, 6.268], [13.397, 14.329, 9.315], [0.882, 12.773, 1.396], [11.55, 8.953, 0.346], [5.699, 6.459, 2.793], [5.258, 0.858, 14.884], [5.325, 11.869, 9.719], [13.674, 13.413, 12.918], [11.138, 4.641, 11.241], [8.5, 13.686, 14.381], [6.152, 9.063, 0.181], [3.931, 8.297, 12.119], [6.251, 0.551, 11.118], [10.967, 12.281, 1.405], [13.629, 10.896, 6.825], [8.903, 10.032, 13.307], [0.656, 8.213, 9.51], [11.959, 0.809, 0.481], [10.025, 1.402, 9.378], [4.932, 12.486, 1.43], [2.057, 5.112, 11.594], [2.676, 0.869, 3.104], [0.465, 10.16, 14.045]], "Te": [[13.324, 3.477, 8.32], [7.799, 12.511, 8.243], [10.138, 6.333, 5.503], [4.495, 3.699, 5.507], [5.645, 4.359, 13.427], [9.94, 9.437, 8.444], [9.354, 5.416, 3.012], [1.166, 1.263, 6.833], [13.811, 3.01, 11.052], [5.714, 3.033, 3.115], [7.724, 6.143, 8.569], [14.064, 10.345, 3.057], [10.319, 13.037, 6.849], [1.24, 4.01, 5.494], [8.047, 12.397, 4.078], [11.919, 5.015, 2.006], [6.743, 3.677, 9.292], [8.513, 3.205, 5.723], [10.47, 1.621, 4.403], [1.683, 6.685, 4.228], [1.067, 1.255, 14.258], [9.938, 13.017, 10.984], [6.948, 8.833, 6.08], [2.744, 6.643, 0.042], [6.645, 0.007, 3.737], [2.689, 9.565, 2.354], [7.25, 0.838, 6.325], [12.638, 8.137, 4.039], [11.915, 7.458, 8.432], [3.562, 3.052, 9.124], [14.195, 14.771, 5.349], [14.585, 3.656, 14.375], [11.978, 12.026, 3.769], [1.206, 1.569, 9.871], [8.491, 2.618, 0.704], [7.272, 7.574, 10.931], [1.024, 5.167, 1.662], [3.007, 13.513, 12.35]]}}, "run_times": ["melt and quench on a learned NEP in LAMMPS, and an anneal on PET-MAD-S 1.6, 6 runs (100 atoms): 874 to 1,027 s each on 4 vCPUs (AMD EPYC).", "r²SCAN+rVV10 relaxation in VASP, 5 runs (100 atoms): 978 to 2,810 s each on 16 vCPUs (AMD EPYC, Intel Xeon).", "r²SCAN response to a field in VASP, 2 runs (100 atoms): 2,956 to 4,136 s each on 16 vCPUs (AMD EPYC).", "r²SCAN+rVV10 force constants in VASP, 2 runs (100 atoms): 896 to 1,034 s each on 16 vCPUs (AMD EPYC).", "r²SCAN+rVV10 elastic constants in VASP, 4 runs (100 atoms): 1,010 to 1,660 s each on 16 vCPUs (AMD EPYC, Intel Xeon).", "HSE06 levels in VASP, 3 runs (100 atoms): 170 to 294 s each on 16 vCPUs (AMD EPYC).", "r²SCAN optical spectrum in VASP, 3 runs (100 atoms): 474 to 734 s each on 16 vCPUs (AMD EPYC, Intel Xeon).", "r²SCAN response to a field in VASP, with no result: 127 s on 16 vCPUs (AMD EPYC).", "r²SCAN+rVV10 elastic constants in VASP, with no result: 289 s on 16 vCPUs (Intel Xeon)."]}